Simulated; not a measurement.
{"formula": "Sc4Ni2Ir", "space_group": "R-3m", "property": "electric field gradients and quadrupole couplings", "method": {"name": "r²SCAN", "program": "our DFT code", "known_error": "These runs use's own PAW data, which differ from the ground state's."}, "notes": ["The gradients are for atoms at rest. Vzz is the tensor's principal value of largest size. A coupling is the size of eQVzz/h, for the isotope's tabulated quadrupole moment Q (Stone, IAEA, INDC(NDS)-0833, 2021). A site's number counts its element's sites in the structure's order.", "Spin–orbit coupling is left out, which can move the gradients at and beside Ir. In our tests it moved some heavy elements' by next to nothing, and Bi's in Bi₂Se₃ by over half."], "caution": "Some of these results are doubtful; see the notes after them.", "values": {"sites": {"Sc1": {"Vzz_1e21_V_per_m2": -4.16, "asymmetry": 0.0, "isotope": "45Sc", "quadrupole_coupling_size_MHz": 22.1, "highest_NQR_line_MHz": 4.75}, "Sc2": {"Vzz_1e21_V_per_m2": 3.5, "asymmetry": 0.0, "isotope": "45Sc", "quadrupole_coupling_size_MHz": 18.6, "highest_NQR_line_MHz": 4.0}, "Ni": {"Vzz_1e21_V_per_m2": -1.25, "asymmetry": 0.0, "isotope": "61Ni", "quadrupole_coupling_size_MHz": 4.88, "highest_NQR_line_MHz": 2.44}, "Ir": {"Vzz_1e21_V_per_m2": 1.21, "asymmetry": 0.0, "Vzz_axis": "along c (towards a neighbouring Sc)", "isotope": "191Ir", "quadrupole_coupling_size_MHz": 23.9, "highest_NQR_line_MHz": 11.9}}}, "structure": {"cell": {"a": 4.456, "c": 21.768}, "sites": [["Sc", "6c", 0, 0, 0.1262], ["Sc", "6c", 0, 0, 0.3782], ["Ni", "6c", 0, 0, 0.2537], ["Ir", "3a", 0, 0, 0]], "relaxed_in": "r²SCAN", "starting_structure": "a calculated one from the Alexandria database"}, "ground_state": {"method": "r²SCAN", "program": "our DFT code", "energy_above_hull_meV_per_atom": 46, "magnetic_order": "none"}, "notes_on_the_results": {"notes": ["By Löwdin's projections in our DFT code, Ir's d orbitals hold 8.14 electrons, and dxy + dx²−y² − (dxz + dyz)/2 − dz² is +0.03, with z along the axis of Vzz. These counts move charge from anions to cations, so they compare only between sites with like neighbours, and to about 0.03 electron. A positive imbalance makes Vzz more positive, but uneven p orbitals, which aren't counted, often outweigh it.", "The gradient at Ir is less sure than the known error says.", "The gradient at Ni is less sure than the known error says. In our repeats of gradients over 0.3 × 10²¹ V/m² that passed our other checks, our DFT code's and VASP's sizes differed by over a quarter at 17 of 48 sites of Ni, against 4% of the sites of most other elements.", "At Sc1, Sc2 and Ni, a coarser mesh of k-points may change the gradient by up to a quarter, or by 0.04 × 10²¹ V/m² where it is small."]}, "run_times": {"this_property": ["Our DFT code, r²SCAN single point with electric field gradients (7 atoms, 2,916 k-points): 2.5 min on 4 vCPUs (Intel Xeon).", "Our DFT code, r²SCAN single point with electric field gradients on a coarser k-mesh as a check (7 atoms, 1,372 k-points): 31 s on 4 vCPUs (Intel Xeon).", "Our DFT code, r²SCAN single point (7 atoms, 864 k-points): 18 s on 4 vCPUs (Intel Xeon).", "Together these used 13 vCPU-minutes."]}}